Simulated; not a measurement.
{"formula": "Ca3Ru2Ge7", "space_group": "Cmmm", "property": "orbital make-up of the electronic states", "method": {"name": "r²SCAN, with Löwdin's projections of the states", "program": "our DFT code", "known_error": "In our tests on 61 crystals, our DFT code and VASP agreed within 0.05 eV on a centre and 1 point on a share nine times in ten, but another choice of orbitals often changes a share by 10 to 60% of itself, and typically moves a centre by 0.1 eV, or by 0.3 for an early metal's d and 0.7 for a metal's p."}, "notes": ["Our DFT code projects the states on free atoms' orbitals, made orthogonal by Löwdin's method, and our own script averages over energy, so counts and shares are approximate.", "A shell's centre is the mean energy of the middle 80% of its filled states, over all its element's atoms, and its marks are the means around their 10% and 90% points. Its count includes its share of the bonds, so a formally empty shell has one too.", "Energies are from the Fermi level, and states are counted down to −12 eV, or −17 for Ge 4s and Ge 4p. A shell may have gaps between its marks, so its centre is a mean and needn't be a level. Weight in a distant band can pull a mark far out, and the centre too.", "Densities of states are of both spins, and are converged to about 5%, except beside narrow peaks and in dips. Those at the Fermi level are averaged over about 0.1 eV, so beside a steep edge they take in its tail.", "The rest of the states lies in shells that aren't named, such as most elements' outer s, or in no orbital, as between the atoms. Most metals' empty p shells aren't projected on, so their neighbours' counts and shares take in part of that weight.", "The empty d shell of Ca is projected on for the shares, and not for the counts.", "The d shell of Ca is wide enough to take in part of the neighbours' states, so its weight at the Fermi level can be too high."], "values": {"filled_shells": {"Ru 4d": {"electrons_per_atom": 7.6, "centre_eV": -2.57, "lower_mark_eV": -5.0, "upper_mark_eV": -0.7}, "Ge 4s": {"electrons_per_atom": 1.5, "centre_eV": -8.54, "lower_mark_eV": -10.8, "upper_mark_eV": -3.9}, "Ge 4p": {"electrons_per_atom": 2.9, "centre_eV": -3.0, "lower_mark_eV": -7.0, "upper_mark_eV": -0.7}}, "states_at_the_fermi_level_per_eV_per_atom": 0.4, "mean_states_per_eV_per_atom_in_ranges_from_the_fermi_level": {"−1.5 to 0 eV": 0.56, "−0.3 to 0 eV": 0.44, "0 to 0.3 eV": 0.44, "0 to 1.5 eV": 0.41}, "shares_at_the_fermi_level_percent": {"Ge 4p": 43, "Ru 4d": 28, "Ca 3d": 15, "Ge 4s": 9, "the rest": 5}, "states_at_the_fermi_level_per_eV_per_atom_of_its_element": {"Ca 3d": 0.24, "Ru 4d": 0.67, "Ge 4s": 0.058, "Ge 4p": 0.29}}, "structure": {"cell": {"a": 4.191, "b": 25.752, "c": 4.438}, "sites": [["Ca", "2a", 0, 0, 0], ["Ca", "4j", 0, 0.3177, 0.5], ["Ru", "4i", 0, 0.1267, 0], ["Ge", "2c", 0.5, 0, 0.5], ["Ge", "4i", 0, 0.2205, 0], ["Ge", "4i", 0, 0.4184, 0], ["Ge", "4j", 0, 0.0857, 0.5]], "relaxed_in": "r²SCAN", "starting_structure": "a calculated one from the Alexandria database"}, "ground_state": {"method": "r²SCAN", "program": "our DFT code", "energy_above_hull_meV_per_atom": 103, "magnetic_order": "none"}, "notes_on_the_results": {"notes": ["Within 1.5 eV of the Fermi level the density of states, per eV and atom and averaged over about 0.1 eV, is highest (0.69) at −0.90 eV. Within 1.5 eV of the Fermi level it is lowest (0.29) at the upper end of that range."]}, "run_times": {"this_property": ["Our DFT code, r²SCAN single point with density of states, 2 runs (12 atoms, 648 k-points, 3,840-point k-mesh for the density of states): 1.7 to 2.2 min each on 16 vCPUs (Intel Xeon).", "Of these, the runs added for the analysis of the shells (methods run: r²SCAN) used 35 vCPU-minutes.", "Of these, the runs added for the analysis of the Fermi level (methods run: r²SCAN) used 27 vCPU-minutes.", "A calculation may also rest on runs that weren't added for it."]}}